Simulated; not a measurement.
{"formula": "Ba2TmCu3O6", "space_group": "P4/mmm", "property": "magnetic ground state among collinear orders", "method": {"name": "r²SCAN+U (U = 3 eV on Cu)", "program": "our DFT code", "known_error": "It can choose the wrong order, or give one to a crystal that really has none, and on three antiferromagnets of divalent Cu in our tests, r²SCAN with a U made the strongest coupling 1.3 to 1.9 times the measured one. Its competing phases and elements may have used one too. Put on one zero, their energies agreed within 0.13 meV per atom in nine of ten, but about one magnetic run in fifty ended in another state."}, "notes": ["The moments are spins alone, and a site's is that within a sphere whose radius is about 0.4 of its atom's shortest bond.", "A label such as Cu2 counts that element's sites, in the structure's order.", "Tm is calculated as trivalent, with its 4f electrons held in the core, so their moment and levels are left out. Its PAW file is pslibrary's, regenerated with an added f projector that was set by agreement with VASP.", "Tm's empty 4f level may really lie below the conduction band, and narrow the gap.", "In our tests on ten oxides and oxychlorides of divalent Cu, the gap in r²SCAN with a U missed measured ones by 0.4 eV on average, and was from 1.0 too narrow to 0.4 too wide."], "caution": "Some of these results are doubtful; see the notes after them.", "values": {"magnetic_order_without_4f_moments": "antiferromagnetic", "kind_of_order_is_decided_in_this_method": true, "net_moment_without_4f_moments_μB_per_formula_unit": 0.0, "site_moments_without_4f_moments_μB": {"Cu2": [0.59, -0.59]}, "list_of_orders": [{"order": "the ground state's order (spins opposed in all of the Cu2–Cu2 pairs at 3.20 Å, all at 3.83 Å and all at 8.68 Å)", "energy_meV_per_magnetic_atom": -173}, {"order": "spins opposed in all of the Cu2–Cu2 pairs at 3.20 Å, all at 3.83 Å and none at 8.68 Å", "energy_meV_per_magnetic_atom": -173}, {"order": "spins opposed in none of the Cu2–Cu2 pairs at 3.20 Å, all at 3.83 Å and all at 8.68 Å", "energy_meV_per_magnetic_atom": -167}, {"order": "spins opposed in none of the Cu2–Cu2 pairs at 3.20 Å, all at 3.83 Å and none at 8.68 Å", "energy_meV_per_magnetic_atom": -167}, {"order": "parallel spins (0.4 μB on Cu)", "energy_meV_per_magnetic_atom": 0}]}, "structure": {"cell": {"a": 3.834, "c": 11.855}, "sites": [["Ba", "2g", 0, 0, 0.304], ["Tm", "1a", 0, 0, 0], ["Cu", "1d", 0.5, 0.5, 0.5], ["Cu", "2h", 0.5, 0.5, 0.1343], ["O", "2h", 0.5, 0.5, 0.3472], ["O", "4i", 0, 0.5, 0.1171]], "relaxed_in": "r²SCAN+U (U = 3 eV on Cu)", "starting_structure": "a calculated one from the Open Quantum Materials Database"}, "ground_state": {"method": "r²SCAN+U", "program": "our DFT code", "energy_above_hull_meV_per_atom": 0}, "notes_on_the_results": {"notes": ["By their coarse meshes of k-points, the list's energies can be several meV off.", "Spins are opposed in all of the Cu2–Cu2 pairs at 3.18 Å and in all at 3.83 Å. The spins form (112) layers 1.1 to 1.3 Å apart, two up and two down. The pairs that O bridges at over 140° are Cu–O–Cu at 3.83 Å (168°), all opposed.", "This is the lowest state found from 13 collinear starts. The list's distances and energies, per magnetic atom, are from rougher runs with fewer k-points, on the structure relaxed from parallel spins. With the two compared states relaxed and with the full k-points, this state lies 176 meV per magnetic atom below parallel spins. The list leaves out further states, from −85 up. In the list, the state at 0 is a metal. The atoms that count as magnetic here are 2/3 of the Cu.", "The electrons with a U may settle in several states, and this is the lowest that a search found in this cell."]}}